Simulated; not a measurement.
{"film": "amorphous In–Zn oxide (In:Zn = 1:1)", "defect": "none", "method": "Plane-wave PAW DFT in VASP 6.6.1, with the potentials In_d, Ga_d_GW, Zn, O and H, at 450 eV, in a periodic amorphous cell of about 72 metal atoms, made self-consistent at the one k-point (¼, ¼, ¼). Each run begins with a rough one in PBEsol, which in a charged cell gives a BRMIX warning, as it starts from neutral atoms. Every run is a single point at a structure that r²SCAN relaxed in our DFT code, in a cell that a learned potential had quenched. r²SCAN and LAK are meta-GGAs, and HSE06 is a screened hybrid. A shift is a core electron's binding energy, as XPS sees it, less its element's mean in the perfect cell. An initial-state shift has no hole, and is that of the depth of r²SCAN's 1s level, for the metals too. A shift with the hole comes from the cost in total energy of taking an electron from one atom's O 1s, In 3d, Ga 2p or Zn 2p shell and out of the cell, while the valence electrons relax, without spin, and the atoms and the other core electrons are held. That cost less the 1s level's depth is set against its mean over eight O, or two atoms of that metal, drawn at random from the perfect cell, and the difference is added to the initial-state shift. So a cell's drawn atoms of one element have the same mean shift in every method, and the methods' agreement on the metals is partly by construction. The crystals were relaxed in r²SCAN in VASP, and then run likewise. In, Ga and Zn count as bonded to O within 2.65, 2.35 and 2.5 Å, and to H within 2.45, 2.2 and 2.25, and H to O within 1.3.", "film's_making": "The film is modelled by 7 cubic, periodic and stoichiometric cells of 162 atoms, with no surface and no hydrogen of their own. A learned potential cooled each from a melt, at 10 K/ps from 1,900 to 700 K, at no pressure. 5 more of this film's cells were dropped for beginning to crystallise. r²SCAN relaxed the cells to zero pressure, though a cube keeps a shear stress of about 1 GPa, and aged them: it put a vacancy (neutral, and +2) or a proton at each O, or a hydride beside each metal atom, relaxed, undid that and relaxed again, and kept any form that was over 0.04 eV lower with no O–O or metal–metal bond. A wider search can still find lower ones. A sputtered or ALD film isn't made so, and its structure may differ.", "known_errors": "An initial-state shift can have the wrong sign beside a defect: in our first 450 or so defects, r²SCAN's hole added 0.4 to 1.0 eV at a hydroxyl, and took 0.3 to 1.0 eV from a metal with trapped electrons, 0.2 ± 0.1 from a hydride's metal and 0.1 ± 0.2 from an O beside a vacancy. Beside a charged defect that was alone, with no free carriers, the shifts would be roughly 0.2 eV higher for each positive charge and lower for each negative one, which can be 100% of them, and that isn't added. The few drawn atoms leave the zero of the shifts with a hole unsure by about 0.04 eV, or 8% of a shift of 0.5 eV. In five defects' cells, a cutoff of 600 eV or four k-points moved r²SCAN's shifts by at most 0.01 eV, or 2% of their mean size. Between gases, such shifts were within about 5% of those of PySCF with all electrons, though each metal had only two or three gases. No larger cell was tried, and no second code has repeated a film.", "lab_check": "Against hydroxyls' measured O 1s shifts in eight crystalline hydroxides and oxyhydroxides, r²SCAN's were 14% (0.16 eV) off on average, mostly too small, which passes our bar of 25%. LAK's and HSE06's were 12% off. In amorphous InGaZnO₄, ZnGa₂O₄ and ZnAl₂O₄, seven separations of O 1s from a metal's line, less the same in that metal's own oxide, were 92% (0.23 eV) off in r²SCAN, which misses that bar, though the sources themselves scatter by 0.1 to 0.3 eV. The shifts of metal–metal bonds in GaSe and InSe had the right sign and were 33% too small, but are too few for a test. No shift at a vacancy or a hydride was checked.", "series": "XPS shifts: perfect cells of amorphous In–Zn oxide (In:Zn = 1:1)", "cell": {"name": "cell 6", "atoms": "In36 Zn36 O90", "side_Å": 12.78, "film's_density_g/cm³": 6.32}, "atoms": [{"line": "In 3d of atom 5", "neighbours": "O at 2.07, 2.10, 2.11, 2.13 and 2.24 Å; nearest metal In at 3.07 Å", "initial-state_shift_in_r²SCAN_eV": -0.24, "shift_with_the_hole_eV": {"r²SCAN": -0.23, "LAK": -0.24, "HSE06": -0.22}}, {"line": "In 3d of atom 12", "neighbours": "O at 2.12, 2.17, 2.19, 2.20, 2.22 and 2.36 Å; nearest metal Zn at 3.02 Å", "initial-state_shift_in_r²SCAN_eV": -0.06, "shift_with_the_hole_eV": {"r²SCAN": -0.07, "LAK": -0.05, "HSE06": -0.07}}, {"line": "Zn 2p of atom 43", "neighbours": "O at 2.00, 2.02, 2.04 and 2.08 Å; nearest metal Zn at 2.76 Å", "initial-state_shift_in_r²SCAN_eV": 0.4, "shift_with_the_hole_eV": {"r²SCAN": 0.42, "LAK": 0.43, "HSE06": 0.41}}, {"line": "Zn 2p of atom 61", "neighbours": "O at 1.93, 2.00, 2.01 and 2.05 Å; nearest metal Zn at 3.02 Å", "initial-state_shift_in_r²SCAN_eV": 0.25, "shift_with_the_hole_eV": {"r²SCAN": 0.23, "LAK": 0.22, "HSE06": 0.24}}, {"line": "O 1s of atom 76", "neighbours_(and_how_many_O_each_metal_has)": "Zn at 1.94 Å (4 O), In at 2.13 Å (5 O), In at 2.24 Å (5 O), In at 2.24 Å (6 O)", "initial-state_shift_in_r²SCAN_eV": 0.4, "shift_with_the_hole_eV": {"r²SCAN": 0.34, "LAK": 0.36, "HSE06": 0.38}}, {"line": "O 1s of atom 79", "neighbours_(and_how_many_O_each_metal_has)": "Zn at 1.99 Å (4 O), Zn at 1.99 Å (4 O), In at 2.16 Å (5 O), In at 2.17 Å (6 O)", "initial-state_shift_in_r²SCAN_eV": -0.18, "shift_with_the_hole_eV": {"r²SCAN": -0.13, "LAK": -0.14, "HSE06": -0.14}}, {"line": "O 1s of atom 81", "neighbours_(and_how_many_O_each_metal_has)": "Zn at 1.94 Å (4 O), Zn at 1.98 Å (5 O), In at 2.11 Å (5 O), In at 2.21 Å (6 O)", "initial-state_shift_in_r²SCAN_eV": 0.12, "shift_with_the_hole_eV": {"r²SCAN": 0.24, "LAK": 0.22, "HSE06": 0.24}}, {"line": "O 1s of atom 93", "neighbours_(and_how_many_O_each_metal_has)": "Zn at 2.06 Å (4 O), Zn at 2.17 Å (5 O), In at 2.22 Å (6 O), In at 2.29 Å (6 O), In at 2.29 Å (6 O)", "initial-state_shift_in_r²SCAN_eV": -0.15, "shift_with_the_hole_eV": {"r²SCAN": -0.17, "LAK": -0.18, "HSE06": -0.16}}, {"line": "O 1s of atom 103", "neighbours_(and_how_many_O_each_metal_has)": "Zn at 1.98 Å (4 O), Zn at 2.00 Å (4 O), In at 2.10 Å (4 O), In at 2.39 Å (6 O)", "initial-state_shift_in_r²SCAN_eV": 0.47, "shift_with_the_hole_eV": {"r²SCAN": 0.41, "LAK": 0.42, "HSE06": 0.43}}, {"line": "O 1s of atom 112", "neighbours_(and_how_many_O_each_metal_has)": "Zn at 1.99 Å (4 O), Zn at 2.05 Å (4 O), Zn at 2.06 Å (4 O), In at 2.26 Å (5 O)", "initial-state_shift_in_r²SCAN_eV": 0.08, "shift_with_the_hole_eV": {"r²SCAN": -0.01, "LAK": 0.01, "HSE06": -0.01}}, {"line": "O 1s of atom 135", "neighbours_(and_how_many_O_each_metal_has)": "Zn at 1.92 Å (4 O), Zn at 2.00 Å (5 O), In at 2.09 Å (5 O), Zn at 2.16 Å (6 O)", "initial-state_shift_in_r²SCAN_eV": -0.29, "shift_with_the_hole_eV": {"r²SCAN": -0.2, "LAK": -0.21, "HSE06": -0.23}}, {"line": "O 1s of atom 141", "neighbours_(and_how_many_O_each_metal_has)": "Zn at 1.95 Å (4 O), Zn at 2.00 Å (5 O), In at 2.20 Å (6 O), In at 2.35 Å (6 O)", "initial-state_shift_in_r²SCAN_eV": -0.21, "shift_with_the_hole_eV": {"r²SCAN": -0.26, "LAK": -0.24, "HSE06": -0.27}}], "initial-state_shifts_of_all_its_atoms_in_r²SCAN_eV": {"In": {"atoms": 36, "standard_deviation": 0.25, "least": -0.53, "most": 0.48, "mean_by_neighbours,_where_three_or_more_have_them": {"the 15 with 5 O": 0.13, "the 19 with 6 O": -0.15}}, "Zn": {"atoms": 36, "standard_deviation": 0.28, "least": -0.49, "most": 0.67, "mean_by_neighbours,_where_three_or_more_have_them": {"the 30 with 4 O": 0.05, "the 5 with 5 O": -0.22}}, "O": {"atoms": 90, "standard_deviation": 0.29, "least": -0.81, "most": 0.5, "mean_by_neighbours,_where_three_or_more_have_them": {"the 7 with In2Zn": -0.1, "the 32 with In2Zn2": 0.02, "the 5 with In3": -0.34, "the 16 with In3Zn": 0.1, "the 3 with In3Zn2": -0.1, "the 7 with In4": 0.05, "the 3 with InZn2": -0.39, "the 16 with InZn3": 0.05}}}, "mean_binding_energy_of_O_1s_less_a_metal_line's,_less_the_same_in_its_crystalline_oxide_eV": {"In 3d, against In₂O₃": {"r²SCAN": -0.06, "LAK": -0.08, "HSE06": -0.09}, "Zn 2p, against ZnO": {"r²SCAN": -0.55, "LAK": -0.59, "HSE06": -0.54}}, "mean_seconds_for_one_hole_on_16_vCPUs,_with_the_last_two_starting_from_r²SCAN's_orbitals": {"the start in PBEsol": 260, "r²SCAN": 500, "LAK": 583, "HSE06": 2263}, "run_times": ["r²SCAN ground state, with core levels and field gradients, in VASP (162 atoms): 517 s on 16 vCPUs (Intel Xeon).", "single points with a core hole in r²SCAN, then LAK, then HSE06, in VASP, 12 runs (162 atoms): 2,817 to 4,492 s each on 16 vCPUs (AMD EPYC, Intel Xeon).", "LAK ground state, with core levels and field gradients, in VASP (162 atoms): 810 s on 16 vCPUs (Intel Xeon).", "HSE06 ground state, with core levels and field gradients, in VASP (162 atoms): 2,560 s on 16 vCPUs (AMD EPYC)."]}